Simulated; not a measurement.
{"material": "amorphous Hf₀.₆Zr₀.₄O₂ on Ge", "family": "amorphous insulators on silicon, germanium and other cubic channels", "design": {"channel": "Ge", "host": "Hf", "guest": "Zr", "share": 0.4, "nitrogen": 0}, "what": "one periodic stack of amorphous Hf₀.₆Zr₀.₄O₂ and Ge(001), with two interfaces", "formula": "Hf24Zr16Ge88O96", "method": "A stack is periodic, with two abrupt interfaces on Ge(001), and has no native oxide, interlayer, hydrogen or fixed charge. The insulator has just enough extra anions to take the electrons of the faces' cut bonds. The insulator was melted and quenched between the faces by the learned potential PET-MAD, with every mass set to 25 u, under restraints that keep the channel whole, its back bonds free of anions, the anions apart and the film unpolarised. Then r²SCAN relaxed it for up to about eight steps at one k-point, with the channel's inner planes held, and lined up the two sides by the potentials at their atoms. The insulator's edges are medians over 6 cells of the glass alone, which PET-MAD quenched and r²SCAN relaxed. They are from PBE0 with 1/ε∞ of exact exchange, in one snapshot of PET-MAD's zero-point and 300 K vibrations. The channel's edges are HSE06's at r²SCAN's lattice, with the valence edge raised as spin–orbit coupling raises r²SCAN's. The code is our DFT code, but for the channel's lattice and spin–orbit shift and the glass's ε∞, which are VASP's.", "check_against_measurements": {"summary": "This method failed its check, against internal photoemission from one group on 12 channels and photoemission from seven groups on silicon. Between channels, a change in the insulator's conduction edge over the channel's valence edge was 0.68 eV off (root mean square), where 0.5 was allowed and predicting no change gives 0.70. A change of insulator was 0.69 eV off for electrons, against 0.64, and 0.87 for holes, against 0.92. Without silica, both were about twice as far off as predicting no change. Against internal photoemission, the conduction edges of insulators other than silica lay 0.5 eV too low on silicon, on average, and 0.5 eV too high on germanium. Barriers for holes were 0.7 eV too high on average, and Al₂O₃'s and HfO₂'s on silicon 0.9 to 2.3 eV too high. Nine of the alloy channels weren't compared, SiGe among them. The channel's gap, which the barrier for electrons subtracts, is unchecked, as are the density, the permittivity and the bonds.", "properties": {}}, "caveats": ["The potential feels no long-range field, and it sets where the ions near the interface end up, and so the interface's dipole. Melting eight pairs again in r²SCAN moved their mean barriers by up to 0.7 eV, and the standard errors leave that out.", "A stack has a gap if r²SCAN gives it over 0.3 eV at its one k-point. The others are averaged in, and the mean is unsound if they are the majority.", "By our own rule, a cell is partly crystallised if its cations' strongest Bragg peak is over half a perfect crystal's. Glassy ones have 0.15 to 0.4 of it, and some lie between.", "The hybrid's gaps of these glasses can miss those of real films by about 2 eV either way. Silica's is 9.9 eV against a measured 8.9 (Afanas'ev and Stesmans, 2000)."], "against_photoemission": "This very pair wasn't compared. In the check's HfO₂ on Ge, the insulator's conduction edge over the channel's valence edge is 0.52 eV above one group's measured value, and the barrier for holes is within 0.1 eV of what follows from that group's gap of the insulator. This design may miss by another amount.", "this_stack": {"electron_barrier_ev": 2.209, "hole_barrier_ev": 2.97, "r2scan_gap_at_one_k_point_ev": 0.827}, "mean_of_all_stacks": {"electron_barrier_ev": 2.346, "hole_barrier_ev": 2.833, "percent_with_a_gap": 100.0}, "partly_crystallised": false, "strongest_bragg_peak_of_the_cations": 0.401, "mean_atom_of_the_channel_faces": {"bonds_to_insulator_anions": 2.188, "bonds_to_insulator_cations": 0.0, "bonds_along_the_face": 0.0, "share_with_under_four_bonds": 0.0}, "largest_force_left_ev_angstrom": 0.101, "quench_ps": 13.8, "structure_from_learned_potential": {"lattice_angstrom": [[11.361, 0.0, 0.0], [0.0, 11.361, 0.0], [0.0, 0.0, 30.08]], "sites_fractional": [["Ge", 0.0278, 0.0174, 0.4713], ["Ge", 0.2321, 0.2322, 0.4792], ["Ge", 0.0123, 0.5269, 0.4905], ["Ge", 0.2825, 0.7636, 0.4639], ["Ge", 0.5018, 0.995, 0.4744], ["Ge", 0.7239, 0.2193, 0.4831], ["Ge", 0.5279, 0.5126, 0.4632], ["Ge", 0.7237, 0.727, 0.4695], ["Ge", 0.1179, 0.3826, 0.4336], ["Ge", 0.3741, 0.1294, 0.4283], ["Ge", 0.131, 0.8761, 0.4234], ["Ge", 0.3858, 0.6218, 0.4184], ["Ge", 0.6351, 0.3581, 0.425], ["Ge", 0.8781, 0.1326, 0.4306], ["Ge", 0.6207, 0.8727, 0.4231], ["Ge", 0.8871, 0.6221, 0.4282], ["Ge", 0.0025, 0.256, 0.3811], ["Ge", 0.2552, 0.003, 0.3781], ["Ge", 0.0004, 0.7512, 0.3786], ["Ge", 0.2463, 0.4933, 0.38], ["Ge", 0.4989, 0.248, 0.3785], ["Ge", 0.7551, 0.0031, 0.3809], ["Ge", 0.5017, 0.7532, 0.3742], ["Ge", 0.756, 0.498, 0.38], ["Ge", 0.125, 0.125, 0.3305], ["Ge", 0.375, 0.375, 0.3305], ["Ge", 0.125, 0.625, 0.3305], ["Ge", 0.375, 0.875, 0.3305], ["Ge", 0.625, 0.125, 0.3305], ["Ge", 0.875, 0.375, 0.3305], ["Ge", 0.625, 0.625, 0.3305], ["Ge", 0.875, 0.875, 0.3305], ["Ge", 0.0, 0.0, 0.2833], ["Ge", 0.25, 0.25, 0.2833], ["Ge", 0.0, 0.5, 0.2833], ["Ge", 0.25, 0.75, 0.2833], ["Ge", 0.5, 0.0, 0.2833], ["Ge", 0.75, 0.25, 0.2833], ["Ge", 0.5, 0.5, 0.2833], ["Ge", 0.75, 0.75, 0.2833], ["Ge", 0.125, 0.375, 0.2361], ["Ge", 0.375, 0.125, 0.2361], ["Ge", 0.125, 0.875, 0.2361], ["Ge", 0.375, 0.625, 0.2361], ["Ge", 0.625, 0.375, 0.2361], ["Ge", 0.875, 0.125, 0.2361], ["Ge", 0.625, 0.875, 0.2361], ["Ge", 0.875, 0.625, 0.2361], ["Ge", 0.0, 0.25, 0.1888], ["Ge", 0.25, 0.0, 0.1888], ["Ge", 0.0, 0.75, 0.1888], ["Ge", 0.25, 0.5, 0.1888], ["Ge", 0.5, 0.25, 0.1888], ["Ge", 0.75, 0.0, 0.1888], ["Ge", 0.5, 0.75, 0.1888], ["Ge", 0.75, 0.5, 0.1888], ["Ge", 0.125, 0.125, 0.1416], ["Ge", 0.375, 0.375, 0.1416], ["Ge", 0.125, 0.625, 0.1416], ["Ge", 0.375, 0.875, 0.1416], ["Ge", 0.625, 0.125, 0.1416], ["Ge", 0.875, 0.375, 0.1416], ["Ge", 0.625, 0.625, 0.1416], ["Ge", 0.875, 0.875, 0.1416], ["Ge", 0.006, 0.9964, 0.0934], ["Ge", 0.2473, 0.2537, 0.0927], ["Ge", 0.9954, 0.5071, 0.0945], ["Ge", 0.2456, 0.7526, 0.092], ["Ge", 0.4955, 0.0055, 0.0935], ["Ge", 0.7461, 0.2515, 0.0951], ["Ge", 0.4987, 0.5051, 0.0922], ["Ge", 0.7427, 0.7554, 0.0936], ["Ge", 0.1255, 0.3895, 0.0485], ["Ge", 0.3732, 0.1301, 0.0446], ["Ge", 0.1206, 0.871, 0.0403], ["Ge", 0.3714, 0.6321, 0.0436], ["Ge", 0.6241, 0.3766, 0.0466], ["Ge", 0.8811, 0.1296, 0.0527], ["Ge", 0.6257, 0.8889, 0.0467], ["Ge", 0.8643, 0.628, 0.0477], ["Ge", 0.9855, 0.2724, 0.0076], ["Ge", 0.2682, 0.988, 0.9961], ["Ge", 0.9874, 0.7338, 0.995], ["Ge", 0.2513, 0.5003, 0.9957], ["Ge", 0.4728, 0.2847, 0.9993], ["Ge", 0.7673, 0.0086, 0.0035], ["Ge", 0.486, 0.7789, 0.9994], ["Ge", 0.775, 0.4744, 0.0005], ["O", 0.2372, 0.7574, 0.7722], ["O", 0.322, 0.2616, 0.6196], ["O", 0.813, 0.8936, 0.5968], ["O", 0.3472, 0.8025, 0.8856], ["Zr", 0.9034, 0.0669, 0.8349], ["Hf", 0.4399, 0.4994, 0.8067], ["Hf", 0.6879, 0.8803, 0.8129], ["Hf", 0.5583, 0.942, 0.6702], ["O", 0.6516, 0.2231, 0.7492], ["O", 0.9268, 0.016, 0.7166], ["O", 0.262, 0.7239, 0.5205], ["Zr", 0.8004, 0.1577, 0.7192], ["O", 0.3743, 0.3394, 0.8229], ["O", 0.7938, 0.4043, 0.6072], ["O", 0.2787, 0.2854, 0.9151], ["O", 0.7453, 0.8228, 0.5175], ["Zr", 0.0827, 0.1069, 0.689], ["Hf", 0.0666, 0.5807, 0.9145], ["O", 0.7722, 0.2401, 0.6608], ["O", 0.9432, 0.7166, 0.9353], ["O", 0.656, 0.9298, 0.9182], ["O", 0.3323, 0.9474, 0.7879], ["O", 0.4909, 0.9906, 0.5369], ["O", 0.1888, 0.7986, 0.6832], ["O", 0.2448, 0.5463, 0.9343], ["Zr", 0.1758, 0.8947, 0.6232], ["O", 0.5256, 0.867, 0.843], ["O", 0.5313, 0.281, 0.943], ["O", 0.5881, 0.4289, 0.7799], ["O", 0.3241, 0.6194, 0.842], ["Hf", 0.7064, 0.2916, 0.8092], ["O", 0.5473, 0.2784, 0.6607], ["O", 0.2883, 0.4932, 0.5927], ["O", 0.8578, 0.9181, 0.7913], ["O", 0.842, 0.8841, 0.9811], ["O", 0.0974, 0.6655, 0.8602], ["O", 0.5109, 0.2384, 0.5673], ["O", 0.9714, 0.9408, 0.5175], ["O", 0.7775, 0.4099, 0.7205], ["O", 0.47, 0.071, 0.6319], ["O", 0.4467, 0.0286, 0.7118], ["O", 0.6796, 0.7843, 0.6686], ["Hf", 0.8149, 0.8413, 0.9135], ["O", 0.1413, 0.9905, 0.7375], ["O", 0.1224, 0.2543, 0.79], ["O", 0.2807, 0.5057, 0.775], ["O", 0.7202, 0.0149, 0.6837], ["Zr", 0.2369, 0.3462, 0.7496], ["O", 0.2774, 0.1152, 0.8575], ["O", 0.1996, 0.2582, 0.6879], ["O", 0.0189, 0.6865, 0.7606], ["O", 0.3972, 0.8602, 0.4852], ["O", 0.6584, 0.0772, 0.4962], ["Zr", 0.1905, 0.4023, 0.6405], ["O", 0.4981, 0.0839, 0.8953], ["O", 0.5193, 0.5353, 0.8676], ["O", 0.8864, 0.3749, 0.9834], ["Hf", 0.3767, 0.7891, 0.8167], ["O", 0.2498, 0.0287, 0.6667], ["O", 0.482, 0.673, 0.7797], ["O", 0.0378, 0.4745, 0.7889], ["O", 0.808, 0.2263, 0.8666], ["O", 0.3041, 0.17, 0.751], ["Hf", 0.8697, 0.5338, 0.7572], ["O", 0.0207, 0.0005, 0.6398], ["O", 0.7254, 0.1166, 0.9639], ["O", 0.7038, 0.0477, 0.8348], ["Zr", 0.4176, 0.3966, 0.5637], ["Hf", 0.6605, 0.2681, 0.6055], ["Hf", 0.5996, 0.707, 0.7276], ["O", 0.0373, 0.3423, 0.6254], ["Hf", 0.0802, 0.6467, 0.6881], ["O", 0.5833, 0.5625, 0.6808], ["O", 0.0959, 0.5779, 0.6279], ["O", 0.7462, 0.6523, 0.7579], ["Hf", 0.6696, 0.9664, 0.5588], ["O", 0.6467, 0.5939, 0.4938], ["O", 0.434, 0.4523, 0.503], ["Zr", 0.9148, 0.805, 0.5505], ["O", 0.2795, 0.7561, 0.6019], ["O", 0.4913, 0.6794, 0.5698], ["O", 0.136, 0.4959, 0.5248], ["O", 0.4086, 0.3505, 0.7194], ["O", 0.9507, 0.7917, 0.6922], ["O", 0.7301, 0.5088, 0.9454], ["O", 0.0512, 0.7906, 0.5937], ["O", 0.8635, 0.1983, 0.7862], ["Hf", 0.3851, 0.1849, 0.6843], ["Hf", 0.1543, 0.1664, 0.9128], ["O", 0.5138, 0.7436, 0.9415], ["O", 0.883, 0.4656, 0.5126], ["Zr", 0.1608, 0.6326, 0.5684], ["Hf", 0.7444, 0.4859, 0.5504], ["Hf", 0.3092, 0.9049, 0.7207], ["O", 0.5631, 0.8696, 0.6027], ["O", 0.754, 0.6429, 0.5833], ["Hf", 0.3954, 0.8212, 0.5572], ["O", 0.9631, 0.2398, 0.7024], ["Hf", 0.3776, 0.1257, 0.5792], ["Hf", 0.858, 0.9126, 0.6614], ["O", 0.8809, 0.9889, 0.8939], ["O", 0.0249, 0.4312, 0.8852], ["Zr", 0.6809, 0.1219, 0.8999], ["O", 0.939, 0.5352, 0.6939], ["O", 0.1763, 0.4892, 0.7005], ["O", 0.0036, 0.6703, 0.5225], ["O", 0.6241, 0.8686, 0.7519], ["Zr", 0.9837, 0.3378, 0.8313], ["O", 0.593, 0.292, 0.8643], ["O", 0.2231, 0.0258, 0.9427], ["O", 0.7612, 0.7723, 0.8573], ["Zr", 0.5907, 0.3895, 0.7115], ["Hf", 0.208, 0.0866, 0.798], ["Zr", 0.3937, 0.6262, 0.9073], ["O", 0.0357, 0.1781, 0.8625], ["Hf", 0.4816, 0.9095, 0.9072], ["Zr", 0.0018, 0.8766, 0.758], ["O", 0.3049, 0.2478, 0.5311], ["Hf", 0.5947, 0.4363, 0.916], ["O", 0.5799, 0.4555, 0.5849], ["O", 0.8247, 0.4237, 0.8116], ["O", 0.7089, 0.1063, 0.5893], ["Zr", 0.6086, 0.6694, 0.6182], ["O", 0.0885, 0.613, 0.9832], ["O", 0.1327, 0.1156, 0.4946], ["O", 0.3432, 0.3695, 0.9988], ["Hf", 0.1544, 0.6158, 0.8007], ["O", 0.2824, 0.971, 0.5753], ["O", 0.4767, 0.5164, 0.9503], ["O", 0.4492, 0.8078, 0.6937], ["O", 0.0519, 0.2059, 0.9624], ["O", 0.3989, 0.9049, 0.9766], ["O", 0.716, 0.3051, 0.5324], ["Hf", 0.8951, 0.3756, 0.6622], ["O", 0.0597, 0.984, 0.8127], ["Zr", 0.4042, 0.235, 0.8751]]}, "structure_after_r2scan": {"lattice_angstrom": [[11.361, 0.0, 0.0], [0.0, 11.361, 0.0], [0.0, 0.0, 30.08]], "sites_fractional": [["Ge", 0.0282, 0.016, 0.4703], ["Ge", 0.2307, 0.2285, 0.477], ["Ge", 0.0111, 0.523, 0.4877], ["Ge", 0.2834, 0.7641, 0.4638], ["Ge", 0.5028, 0.9947, 0.4737], ["Ge", 0.7201, 0.2182, 0.4804], ["Ge", 0.5271, 0.5128, 0.4622], ["Ge", 0.7221, 0.727, 0.4692], ["Ge", 0.1165, 0.3799, 0.4333], ["Ge", 0.3753, 0.1276, 0.4285], ["Ge", 0.1322, 0.8757, 0.4233], ["Ge", 0.3836, 0.6216, 0.4184], ["Ge", 0.6322, 0.3582, 0.4241], ["Ge", 0.8786, 0.1302, 0.4305], ["Ge", 0.6193, 0.8715, 0.423], ["Ge", 0.8883, 0.6258, 0.429], ["Ge", 0.0021, 0.2541, 0.3801], ["Ge", 0.2562, 0.0029, 0.3775], ["Ge", 0.0008, 0.7515, 0.3778], ["Ge", 0.2449, 0.4911, 0.3793], ["Ge", 0.4974, 0.2472, 0.3774], ["Ge", 0.7544, 0.0019, 0.3803], ["Ge", 0.5003, 0.7525, 0.3738], ["Ge", 0.757, 0.4992, 0.38], ["Ge", 0.125, 0.125, 0.3305], ["Ge", 0.375, 0.375, 0.3305], ["Ge", 0.125, 0.625, 0.3305], ["Ge", 0.375, 0.875, 0.3305], ["Ge", 0.625, 0.125, 0.3305], ["Ge", 0.875, 0.375, 0.3305], ["Ge", 0.625, 0.625, 0.3305], ["Ge", 0.875, 0.875, 0.3305], ["Ge", 0.0, 0.0, 0.2833], ["Ge", 0.25, 0.25, 0.2833], ["Ge", 0.0, 0.5, 0.2833], ["Ge", 0.25, 0.75, 0.2833], ["Ge", 0.5, 0.0, 0.2833], ["Ge", 0.75, 0.25, 0.2833], ["Ge", 0.5, 0.5, 0.2833], ["Ge", 0.75, 0.75, 0.2833], ["Ge", 0.125, 0.375, 0.2361], ["Ge", 0.375, 0.125, 0.2361], ["Ge", 0.125, 0.875, 0.2361], ["Ge", 0.375, 0.625, 0.2361], ["Ge", 0.625, 0.375, 0.2361], ["Ge", 0.875, 0.125, 0.2361], ["Ge", 0.625, 0.875, 0.2361], ["Ge", 0.875, 0.625, 0.2361], ["Ge", 0.0, 0.25, 0.1888], ["Ge", 0.25, 0.0, 0.1888], ["Ge", 0.0, 0.75, 0.1888], ["Ge", 0.25, 0.5, 0.1888], ["Ge", 0.5, 0.25, 0.1888], ["Ge", 0.75, 0.0, 0.1888], ["Ge", 0.5, 0.75, 0.1888], ["Ge", 0.75, 0.5, 0.1888], ["Ge", 0.125, 0.125, 0.1416], ["Ge", 0.375, 0.375, 0.1416], ["Ge", 0.125, 0.625, 0.1416], ["Ge", 0.375, 0.875, 0.1416], ["Ge", 0.625, 0.125, 0.1416], ["Ge", 0.875, 0.375, 0.1416], ["Ge", 0.625, 0.625, 0.1416], ["Ge", 0.875, 0.875, 0.1416], ["Ge", 0.0051, 0.9965, 0.0938], ["Ge", 0.2474, 0.2522, 0.0937], ["Ge", 0.995, 0.5051, 0.0949], ["Ge", 0.2459, 0.7518, 0.0931], ["Ge", 0.4957, 0.0047, 0.0932], ["Ge", 0.7457, 0.2506, 0.095], ["Ge", 0.4994, 0.5041, 0.0922], ["Ge", 0.743, 0.7552, 0.0939], ["Ge", 0.1247, 0.3849, 0.0492], ["Ge", 0.3698, 0.1279, 0.0442], ["Ge", 0.1204, 0.8677, 0.0414], ["Ge", 0.3698, 0.631, 0.0443], ["Ge", 0.6216, 0.3728, 0.0452], ["Ge", 0.8795, 0.1279, 0.052], ["Ge", 0.6259, 0.8868, 0.0458], ["Ge", 0.8623, 0.625, 0.0481], ["Ge", 0.9864, 0.2693, 0.0073], ["Ge", 0.2676, 0.9807, 0.9976], ["Ge", 0.9919, 0.7257, 0.9974], ["Ge", 0.2441, 0.5043, 0.9982], ["Ge", 0.4633, 0.2855, 0.9994], ["Ge", 0.7697, 0.0026, 0.0031], ["Ge", 0.4832, 0.7768, 0.0009], ["Ge", 0.7747, 0.4711, 0.0005], ["O", 0.2311, 0.7478, 0.7752], ["O", 0.3102, 0.2506, 0.6182], ["O", 0.8124, 0.8902, 0.5963], ["O", 0.3501, 0.7943, 0.8849], ["Zr", 0.9054, 0.0513, 0.8322], ["Hf", 0.4409, 0.4866, 0.8079], ["Hf", 0.6957, 0.8539, 0.8113], ["Hf", 0.5565, 0.9307, 0.6685], ["O", 0.6484, 0.211, 0.7493], ["O", 0.9272, 0.0043, 0.7167], ["O", 0.2593, 0.725, 0.5204], ["Zr", 0.7949, 0.1441, 0.7187], ["O", 0.3835, 0.331, 0.8306], ["O", 0.7915, 0.3944, 0.6059], ["O", 0.2765, 0.2657, 0.9194], ["O", 0.7406, 0.8225, 0.5174], ["Zr", 0.0811, 0.0979, 0.6896], ["Hf", 0.0653, 0.5671, 0.9162], ["O", 0.7425, 0.2523, 0.6668], ["O", 0.9482, 0.7069, 0.9381], ["O", 0.6616, 0.9114, 0.9197], ["O", 0.3341, 0.9375, 0.7878], ["O", 0.4895, 0.9907, 0.5362], ["O", 0.1862, 0.792, 0.6839], ["O", 0.2431, 0.54, 0.935], ["Zr", 0.1765, 0.8863, 0.623], ["O", 0.5333, 0.8462, 0.8429], ["O", 0.5153, 0.2758, 0.9428], ["O", 0.5874, 0.4147, 0.7804], ["O", 0.3245, 0.6089, 0.8427], ["Hf", 0.706, 0.2831, 0.8087], ["O", 0.5286, 0.2758, 0.6577], ["O", 0.2827, 0.4858, 0.5914], ["O", 0.8641, 0.8972, 0.7907], ["O", 0.8489, 0.8793, 0.9818], ["O", 0.0967, 0.651, 0.8624], ["O", 0.5055, 0.2371, 0.5667], ["O", 0.9684, 0.9379, 0.5158], ["O", 0.779, 0.4054, 0.7245], ["O", 0.4648, 0.065, 0.6306], ["O", 0.4474, 0.0223, 0.7102], ["O", 0.668, 0.7677, 0.6672], ["Hf", 0.8217, 0.8322, 0.9144], ["O", 0.1415, 0.9828, 0.7378], ["O", 0.1217, 0.2461, 0.7895], ["O", 0.2781, 0.4891, 0.7778], ["O", 0.7207, 0.004, 0.6808], ["Zr", 0.2349, 0.3362, 0.7476], ["O", 0.2801, 0.103, 0.8588], ["O", 0.1917, 0.2514, 0.687], ["O", 0.0195, 0.6737, 0.7605], ["O", 0.4014, 0.8558, 0.4854], ["O", 0.6554, 0.0759, 0.4946], ["Zr", 0.1842, 0.3957, 0.639], ["O", 0.5072, 0.0686, 0.8952], ["O", 0.5215, 0.5267, 0.8681], ["O", 0.8922, 0.3784, 0.9841], ["Hf", 0.3777, 0.7774, 0.8166], ["O", 0.2472, 0.0222, 0.6667], ["O", 0.479, 0.6596, 0.7786], ["O", 0.0338, 0.4655, 0.7903], ["O", 0.8156, 0.2105, 0.863], ["O", 0.2983, 0.1584, 0.75], ["Hf", 0.8699, 0.5287, 0.7595], ["O", 0.0206, 0.9931, 0.6399], ["O", 0.7277, 0.1067, 0.9617], ["O", 0.7096, 0.0217, 0.834], ["Zr", 0.413, 0.3941, 0.5617], ["Hf", 0.652, 0.2659, 0.6051], ["Hf", 0.5979, 0.6938, 0.727], ["O", 0.0285, 0.3426, 0.6264], ["Hf", 0.0803, 0.637, 0.6877], ["O", 0.586, 0.5453, 0.6822], ["O", 0.0947, 0.5743, 0.6271], ["O", 0.7436, 0.6482, 0.7616], ["Hf", 0.6683, 0.9654, 0.5587], ["O", 0.6486, 0.591, 0.4925], ["O", 0.4325, 0.458, 0.5029], ["Zr", 0.913, 0.8021, 0.5488], ["O", 0.2791, 0.7501, 0.6017], ["O", 0.4889, 0.6749, 0.5706], ["O", 0.1376, 0.4967, 0.5218], ["O", 0.4074, 0.3367, 0.7217], ["O", 0.9497, 0.7799, 0.691], ["O", 0.7287, 0.5006, 0.9451], ["O", 0.0498, 0.7884, 0.5924], ["O", 0.8594, 0.1811, 0.7836], ["Hf", 0.3802, 0.1765, 0.6823], ["Hf", 0.1511, 0.1514, 0.9132], ["O", 0.51, 0.7343, 0.9438], ["O", 0.8861, 0.4575, 0.5121], ["Zr", 0.1572, 0.6293, 0.5666], ["Hf", 0.7466, 0.4776, 0.5482], ["Hf", 0.3106, 0.9018, 0.7206], ["O", 0.5617, 0.8704, 0.6011], ["O", 0.7532, 0.6335, 0.5821], ["Hf", 0.3955, 0.8185, 0.5571], ["O", 0.9498, 0.2252, 0.6971], ["Hf", 0.3736, 0.1211, 0.5776], ["Hf", 0.8641, 0.9051, 0.6601], ["O", 0.8798, 0.9831, 0.8934], ["O", 0.0264, 0.4168, 0.8862], ["Zr", 0.6918, 0.1031, 0.8971], ["O", 0.9376, 0.5269, 0.6949], ["O", 0.1774, 0.4821, 0.6999], ["O", 0.0002, 0.6648, 0.5231], ["O", 0.6249, 0.8563, 0.7508], ["Zr", 0.9834, 0.3255, 0.8325], ["O", 0.6037, 0.2762, 0.8668], ["O", 0.2113, 0.0112, 0.9449], ["O", 0.772, 0.7566, 0.8593], ["Zr", 0.5942, 0.3693, 0.7109], ["Hf", 0.2081, 0.0785, 0.7994], ["Zr", 0.3936, 0.616, 0.9083], ["O", 0.0392, 0.1626, 0.8604], ["Hf", 0.4886, 0.8951, 0.9064], ["Zr", 0.0089, 0.8622, 0.7571], ["O", 0.3051, 0.2468, 0.5288], ["Hf", 0.5938, 0.4257, 0.9162], ["O", 0.578, 0.4537, 0.585], ["O", 0.8247, 0.4124, 0.813], ["O", 0.7082, 0.107, 0.5892], ["Zr", 0.6072, 0.648, 0.6171], ["O", 0.0912, 0.6012, 0.9858], ["O", 0.1333, 0.1124, 0.4944], ["O", 0.3358, 0.3712, 0.0015], ["Hf", 0.1541, 0.6031, 0.8026], ["O", 0.2808, 0.9649, 0.5753], ["O", 0.4763, 0.5074, 0.9504], ["O", 0.445, 0.8008, 0.6943], ["O", 0.0461, 0.2015, 0.9608], ["O", 0.3988, 0.9018, 0.9771], ["O", 0.7069, 0.3041, 0.5298], ["Hf", 0.8851, 0.3721, 0.6633], ["O", 0.063, 0.9699, 0.8123], ["Zr", 0.4075, 0.2201, 0.8802]]}, "definitions": "The barrier for holes is the channel's valence edge less the insulator's, and that for electrons is the insulator's conduction edge less the channel's. By our own rule, the glass's valence edge passes over one filled level for every 20 anions, which in oxides usually puts it 0.2 to 0.7 eV under the highest, and with nitrogen can put it further. Its conduction edge passes over up to as many empty levels that are spread over fewer than ten atoms.", "run_times": ["r²SCAN and HSE06 on the channel's crystal in our DFT code (8 atoms): 44 s on 16 vCPUs (Intel Xeon).", "melt, quench and vibrations of the glass with PET-MAD, 6 runs (99 atoms): 1,323 to 3,395 s each on 4 vCPUs (AMD EPYC, Intel Xeon).", "r²SCAN relaxation of the glass in our DFT code, 6 runs (99 atoms): 97 to 280 s each on 16 vCPUs (AMD EPYC, Intel Xeon).", "levels of the glass in our DFT code, once with HSE06 and twice with dielectric-dependent PBE0, 6 runs (99 atoms): 339 to 911 s each on 16 vCPUs (AMD EPYC, Intel Xeon).", "melt and quench of the insulator on the channel with PET-MAD, 10 runs (224 atoms): 1,032 to 2,137 s each on 16 vCPUs (AMD EPYC).", "r²SCAN relaxation of the stack in our DFT code, 10 runs (224 atoms): 216 to 838 s each on 16 vCPUs (AMD EPYC, Intel Xeon)."]}